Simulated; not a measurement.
{"formula": "Na3YPa2Te6", "space_group": "C2/m", "property": "Bader charges", "method": {"name": "r²SCAN+rVV10, with Bader's analysis of the density", "program": "our DFT code", "known_error": "In our tests on over 100 crystals, our DFT code's and VASP's mean charges of an element differed by 0.01 e in the median, and by about 0.3 e at most, in perchlorates, where our DFT code's match a calculation with all the electrons."}, "notes": ["A Bader charge is not an oxidation state: in a salt it's usually smaller, and in an alloy it also counts how the atoms share the space.", "Our own script averages the atoms' charges, and gives any maximum of the density on a bond between two like atoms of a non-metal or metalloid to those atoms.", "Electrons between the atoms, as in an electride, count as an atom's unless the density has a maximum there.", "The values leave out spin–orbit coupling.", "The remaining notes are on the crystal's structure and ground state.", "Few compounds of Pa have been made, so a missing competing phase is likelier than usual.", "A partly filled 5f shell has several states in r²SCAN, and a calculation can end in one that is up to 0.1 eV per atom above the lowest, with another gap and another ranking of the magnetic orders. In our tests, r²SCAN's volumes for metals with moments on uranium, plutonium or americium ran from 6% too small to 15% too large.", "The ground state's moments on protactinium are the spins alone, without the orbital moments that spin–orbit coupling brings. The real moments on protactinium, and their order, may be quite different, and in many such metals they vanish.", "DFT can miss strong correlation in the 5f bands of protactinium, so the real states at the Fermi level may be quite different.", "r²SCAN+rVV10 can give a metal moments that are too large, or that the real one lacks, and can choose the wrong order."], "values": {"mean_charges_e": {"Na": 0.85, "Y": 1.79, "Pa": 1.74, "Te": -1.3}, "mean_basin_volumes_Å3": {"Na": 9.9, "Y": 16.8, "Pa": 24.4, "Te": 46.6}}, "structure": {"cell": {"a": 7.552, "b": 13.076, "c": 8.004, "beta": 108.3}, "sites": [["Na", "2a", 0, 0, 0], ["Na", "4g", 0, 0.333, 0], ["Y", "2d", 0, 0.5, 0.5], ["Pa", "4h", 0, 0.1673, 0.5], ["Te", "4i", 0.2506, 0, 0.7411], ["Te", "8j", 0.2457, 0.3354, 0.7424]], "relaxed_in": "r²SCAN+rVV10", "starting_structure": "a calculated one from the Alexandria database"}, "ground_state": {"method": "r²SCAN+rVV10", "program": "our DFT code", "energy_above_hull_meV_per_atom": 31, "magnetic_order": "antiferromagnetic"}, "run_times": {"this_property": ["Our DFT code, r²SCAN+rVV10 single point with Bader charges (24 atoms, 144 k-points, spin-polarised): 3.5 min on 16 vCPUs (Intel Xeon)."]}}